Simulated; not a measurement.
{"formula": "K3Pr2PmSe6", "space_group": "C2/m", "property": "relaxed structure and formation energy", "method": {"name": "r²SCAN+rVV10", "program": "our DFT code"}, "notes": ["A learned potential took the relaxation's first steps, and DFT finished it. No distortion of lower symmetry was looked for, except any that an order of spins or orbitals brings, so the crystal may be unstable against one.", "The hull is built from a list of measured and predicted phases of these elements, in the same method. Most of those were relaxed by a learned potential and then loosely by DFT, which in a few left the potential's cell as it was.", "The density takes Pm's mass number as 145.", "A label such as K1 counts that element's sites, in the structure's order.", "The formation energy is relative to bcc K, double hcp Pr, double hcp Pm and trigonal Se.", "Our list of phases has no other structure of this formula, so none was compared.", "Pr and Pm are calculated as trivalent, with their 4f electrons held in the core, so those moments and levels are left out. Their PAW files are pslibrary's, regenerated with an added f projector that was set by agreement with VASP.", "Holding 4f in the core leaves false steps in formation energy from one lanthanide to the next. The energy above the hull mostly cancels these steps. A frozen 4f shell overstates the lanthanides' contraction. In our r²SCAN tests against measured cells, insulators' volumes were typically 2% too large with Pr or Nd and 1 to 2% too small with Dy to Tm, against 0.5% too large with Y, La or Lu.", "Promethium has no stable isotope, so this crystal is radioactive.", "The gap in r²SCAN+rVV10 is usually too narrow, but the 4f levels that are left out, above all Pr's and Tb's, can really lie inside a wide gap, and make the real one narrower still."], "structure": {"cell": {"a": 7.491, "b": 12.976, "c": 7.972, "beta": 108.26}, "sites": [["K", "2a", 0, 0, 0], ["K", "4g", 0, 0.3327, 0], ["Pr", "4h", 0, 0.1665, 0.5], ["Pm", "2d", 0, 0.5, 0.5], ["Se", "4i", 0.242, 0, 0.7152], ["Se", "8j", 0.2366, 0.3351, 0.715]], "relaxed_in": "r²SCAN+rVV10", "before_relaxation": {"source": "a calculated one from the Alexandria database", "space_group": "C2/m", "cell": {"a": 7.554, "b": 13.082, "c": 8.113, "beta": 108.08}, "sites": [["K", "2a", 0, 0, 0], ["K", "4g", 0, 0.333, 0], ["Pr", "4h", 0, 0.1666, 0.5], ["Pm", "2d", 0, 0.5, 0.5], ["Se", "4i", 0.2405, 0, 0.7114], ["Se", "8j", 0.2355, 0.335, 0.7114]]}}, "values": {"formation_energy_eV_per_atom": -2.032, "energy_above_hull_meV_per_atom": 1, "band_gap_eV": 2.16, "gap_is_direct": false, "least_direct_gap_eV": 2.55, "density_g_per_cm3": 4.59, "volume_Å3_per_atom": 30.66, "magnetic_order_without_4f_moments": "none", "dimensions_of_bonding": 3, "is_polar": false, "nearest_neighbours_Å": {"Pm–Se": 2.96, "Pr–Se": 2.99, "K–Se": 3.29}, "neighbours": {"K1": "6 Se (4 at 3.29 and 2 at 3.32 Å) [KSe₆ octahedron, angles 81 to 99°]", "K2": "6 Se (4 at 3.29 and 2 at 3.31 Å) [KSe₆ octahedron, angles 81 to 98°]", "Pr": "6 Se at 2.99 Å [PrSe₆ octahedron, angles 86 to 93°]", "Pm": "6 Se at 2.96 Å [PmSe₆ octahedron]", "Se1": "1 Pm at 2.96 Å, 2 Pr at 2.99 Å and 3 K (2 at 3.29 and 1 at 3.32 Å)", "Se2": "1 Pm at 2.96 Å, 2 Pr at 2.99 Å and 3 K (2 at 3.29 and 1 at 3.31 Å)"}, "lowest_mixture_of_other_formulas": [{"formula": "KPrSe2", "space_group": "R-3m", "share_of_atoms": 0.667, "formation_energy_eV_per_atom": -2.027, "structure_is_by_analogy": true}, {"formula": "KPmSe2", "space_group": "R-3m", "share_of_atoms": 0.333, "formation_energy_eV_per_atom": -2.043, "structure_is_by_analogy": true}], "energy_above_that_mixture_meV_per_atom": 1}, "notes_on_the_results": {"notes": ["Through its 6 Se, Pr shares edges with 3 Pr and 3 Pm. Through its 6 Se, Pm shares edges with 6 Pr. That count leaves out K.", "No moments survive from a start with parallel spins.", "The band gap is indirect, from Γ to the zone-boundary point k = (0, 1, 0). The least direct gap lies at a point near k = (0, 0.84, 0). Here k is in the reciprocal axes of the conventional cell."], "on_the_method": {"known_error": "On compounds with a large volume per atom in our tests, it missed measured formation enthalpies by 0.06 eV per atom and volumes by 1.7% on average. Its competing phases and elements may have used any of our builds. Put on one zero, their energies agreed within 0.13 meV per atom in nine of ten, but about one magnetic run in fifty ended in another state."}}, "run_times": {"relaxation_and_ground_state": ["The learned potential PET-OMat, first guess at the structure, which DFT may not use (12 atoms): 12 s on 4 vCPUs (AMD EPYC).", "Our DFT code, r²SCAN+rVV10 single point (12 atoms, 3×3×3 k-mesh, spin-polarised): 31 s on 4 vCPUs (Intel Xeon).", "Our DFT code, r²SCAN+rVV10 single point (12 atoms, 108 k-points): 12 s on 16 vCPUs (Intel Xeon).", "Our DFT code, r²SCAN+rVV10 relaxation (12 atoms, 3×3×3 k-mesh, 5 steps): 9 s on 16 vCPUs (Intel Xeon).", "Our DFT code, r²SCAN+rVV10 single point with band energies, 3 runs (12 atoms, 3×3×3 k-mesh): from 6 s (bands at 45 k-points) to 12 s (bands at 69 k-points) on 16 vCPUs (Intel Xeon), summing to 29 s.", "Together these used 16 vCPU-minutes."]}}